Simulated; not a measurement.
{"formula": "LaMoO5", "space_group": "P2_1/c", "property": "point defect", "of": {"defect": "O vacancy", "site": ["O", "4e", 0.0466, 0.5516, 0.9859]}, "method": {"name": "r²SCAN supercell at one k-point, searched from several starting structures in PBEsol, corrected for its size, and set against HSE06's band edges", "program": "VASP 6.6.1, with our DFT code for the band edges and the permittivity, and pydefect 0.10.1 for the correction", "known_error": "Seven anion vacancies' levels were 0.6 eV from measured ones on average; formation energies were 0.5 eV off for Schottky and Frenkel pairs, nearly all in halides, and a like calculation of neutral oxygen vacancies was 0.8 eV off."}, "notes": ["The remaining notes are on the crystal's structure and ground state.", "The gap in r²SCAN is typically 20 to 30% too narrow, by our tests."], "caution": "Some of these results are doubtful; see the notes after them.", "structure": {"cell": {"a": 5.417, "b": 13.11, "c": 7.163, "beta": 115.57}, "sites": [["La", "4e", 0.1591, 0.0686, 0.2844], ["Mo", "4e", 0.4157, 0.1329, 0.8544], ["O", "4e", 0.0466, 0.5516, 0.9859], ["O", "4e", 0.2142, 0.0564, 0.9497], ["O", "4e", 0.2844, 0.6601, 0.4278], ["O", "4e", 0.2613, 0.2495, 0.2577], ["O", "4e", 0.4842, 0.5749, 0.8299]], "relaxed_in": "r²SCAN", "starting_structure": "a calculated one from the Alexandria database"}, "values": {"stable_charges": null, "transition_levels": null, "formation_energy_with_fermi_level_at_valence_band_top_eV": null, "formation_energy_with_fermi_level_in_mid_gap_eV": null}, "ground_state": {"method": "r²SCAN", "program": "our DFT code", "energy_above_hull_meV_per_atom": 59, "magnetic_order": "none"}, "notes_on_the_results": {"notes": ["By its imaginary polar vibration the perfect crystal would distort at 0 K, and these numbers are for the undistorted form.", "Charges from +2 to −2 were calculated, in a supercell of 84 atoms whose images lie 10.1 Å apart. There, at one mean-value k-point, away from Γ, VASP relaxed nine defect structures with PBEsol, and then, with r²SCAN, the best at each charge that the defect held. A relaxation stops, often at its first step in the second functional, once it is predicted to gain under 4 meV more in the first or 8 meV in the second, and that gain is counted. One that runs out of steps may have up to 50 meV left. The size correction (after Kumagai and Oba) uses a static permittivity taken as 10 to 143 by axis. In our DFT code's perturbation theory with r²SCAN a polar vibration is imaginary, at 48i cm⁻¹, so the crystal has no static permittivity of its own, and that vibration is taken as real and very soft. Of three sites it is on the one that is lowest at a charge of 0, by 0.03 and 5.01 eV in PBEsol. Its other charges were started only there, and on another site its levels may differ. Of the five sites that O has, only three were calculated.", "The band edges are HSE06's, by our DFT code, 3.7 eV apart. Aligned by the mean electrostatic potential, HSE06's valence-band top lies 0.76 eV below r²SCAN's, and its conduction-band bottom 0.36 eV above r²SCAN's, whose gap is 2.61 eV with the supercell's settings. Unless it is said below, a deep level stays put while those edges move, so its depth changes by that edge's shift.", "The defect's levels aren't settled, since at a charge of +2 and +1 a run didn't finish or didn't settle.", "The study goes on without counting those runs of the defect, so none of the numbers below is settled. That leaves no calculated state at a charge of +2 and +1, though one there may be stable. It may lie far lower, so any formation energy below may be far too high, and any charge beyond those that were calculated is a guess. As the Fermi level rises through the gap, the defect's charge goes from 0 to −1. (0/−1) lies 3.23 eV above the valence-band top and 0.50 eV below the conduction-band bottom.", "At a charge of 0, its nearest O (at first 1.49 Å away) moves about 0.1 Å inwards. At a charge of −1, with one unpaired electron and 78% of the atoms' spin on one Mo, its nearest O (at first 1.49 Å away) moves about 0.15 Å inwards.", "Formation energy, not settled: −0.04 eV with the Fermi level in mid-gap (−0.04 eV at the valence-band top and −0.54 eV at the conduction-band bottom), with a chemical potential, counted from the element at 0 K, of 0.00 eV for O. By these energies the crystal can't form from O₂ at 1000 K and 1 bar (−1.10 eV for O), so, of the growths that its competing phases allow, the one that needs the least of that gas is taken, whether or not it is the best. Where the energy is below zero, the defect would form until it had moved the Fermi level. These energies put the crystal 57 meV per atom above its competing phases of other formulas, so it is taken as level with them, which narrows the chemical potentials' range or fixes them.", "At a charge of −1 the defect can capture a hole from the valence-band top, which frees 3.23 eV. Its luminescence isn't settled, since its levels aren't, so these numbers are only for information. The atoms then move, by 2.7 amu^½ Å in mass-weighted distance, and give 1.13 eV to phonons, so the emission peaks at 2.10 eV. Of that relaxation, 0.41 eV is the correction for the cell's size, mostly for the ions' polarisation beyond it. The motion and its forces are only those within the cell. By the forces that set off that motion, the phonons' mean energy is 80 meV, and so the Huang–Rhys factor is 14. That makes the band 0.71 eV wide at half its height in the cold, and 0.74 eV at 300 K. The two states' parabolas cross 0.98 eV up, which is the classical barrier to capture without light. Any error in HSE06's gap passes into these energies.", "At a charge of +2 and +1 at least one starting structure didn't settle, or rearranged the whole cell, and is left out."]}, "run_times": {"this_property": ["Our DFT code, r²SCAN single point (28 atoms, 24 k-points): 29 s on 4 vCPUs (Intel Xeon Platinum 8488C).", "Our DFT code, HSE06 single point (28 atoms, 24 k-points): 2.8 min on 32 vCPUs (Intel Xeon).", "Our DFT code, r²SCAN single point with band energies (28 atoms, 48 k-points, bands at 4 k-points): 32 s on 4 vCPUs (Intel Xeon 6975P-C).", "Our DFT code, r²SCAN DFPT Γ-point phonons, permittivity and Born charges with their ground state (28 atoms, 40 k-points, further k-points of its own for the field's response): 2.0 min on 16 vCPUs (AMD EPYC).", "pydefect, finite-size charge corrections, 6 runs: 4 s each on 4 vCPUs (AMD EPYC), summing to 24 s.", "Its runs, timed or not, include those on the perfect crystal, and any on an element, but not those behind its hull of competing phases."]}}